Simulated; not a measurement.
{"formula": "RbHg2", "space_group": "Imma", "property": "surface energy and work function", "of": {"face": "(0 0 1)", "termination": "Rb, with 2 Hg at 1.02 Å beneath it as cut"}, "method": {"name": "r²SCAN on a slab", "program": "dft", "known_error": "In our r²SCAN tests, work functions were 0.2 eV too low on average and up to 0.7 (37 faces of 16 crystals), and five elements' mean surface energies within 21% of measurement; compounds' are untested."}, "notes": ["The surface stress is rough: in our test on one face of a metal, it went from 0.8 to 1.9 N/m with the mesh and the thickness.", "The cut breaks 26.8 Rb–Hg (3.70 to 3.95 Å), 4.5 Hg–Hg (3.22 Å) and 4.5 Rb–Rb (4.30 Å) bonds per nm², for the two new faces together.", "The slab is bare and stoichiometric. A learned potential (PET-OMat) chose its cut and starting positions, from which r²SCAN relaxed it. A reconstruction may have been missed, and no other thickness was tried.", "The values leave out spin–orbit coupling."], "caution": "Some of these results are doubtful; see the notes after them.", "structure": {"cell": {"a": 5.357, "b": 8.371, "c": 9.297}, "sites": [["Rb", "4e", 0, 0.25, 0.0537], ["Hg", "8h", 0, 0.0629, 0.6637]], "relaxed_in": "r²SCAN", "starting_structure": "a calculated one from the Materials Project", "slab": {"atoms": 18, "thickness_A": 13.9, "surface_cell": {"a": 5.36, "b": 8.37, "gamma": 90.0}}}, "values": {"surface_energy_J_per_m2": 0.25, "work_function_eV": 2.09, "tensile_surface_stress_averaged_over_directions_N_per_m": 0.4, "outer_atoms_move_out_from_slab_middle_A": {"Rb": 0.01}}, "ground_state": {"method": "r²SCAN", "program": "dft", "energy_above_hull_meV_per_atom": 0, "magnetic_order": "none"}, "notes_on_the_results": {"notes": ["The atoms of so soft a crystal can stay where the learned potential left them, with forces under the limit, so the outer atoms' moves are unsure.", "Another cut of this face gives 0.3 J/m².", "The remaining notes are on the crystal's structure and ground state.", "Learned potentials relaxed some other structures of this formula and put them higher, and DFT didn't calculate them, so one may still be lower."]}, "run_times": {"this_property": ["The learned potential PET-OMat, first guess at the structure, which DFT may not use (6 atoms): 10 s on 4 vCPUs (AMD EPYC).", "The learned potential PET-OMat, screening and relaxations of candidate slabs, 3 runs (at most 112 atoms): from 28 s (1 face) to 2.4 min (12 faces) on 16 vCPUs, summing to 3.5 min.", "r²SCAN relaxation in a fixed cell, 6 runs (18 atoms, cell with vacuum): from 21 s (35 k-points, 4 steps) to 40 s (49 k-points, 7 steps) on 16 vCPUs (AMD EPYC), summing to 2.8 min.", "r²SCAN single point, 8 runs: from 12 s (6 atoms, 11×11×11 k-mesh) to 31 s (18 atoms, 121 k-points, cell with vacuum) on 16 vCPUs (AMD EPYC), summing to 3.1 min.", "r²SCAN single point (6 atoms, 896 k-points): 65 s on 4 vCPUs (Intel Xeon).", "Together these used 2.6 vCPU-hours.", "These runs were for 6 cuts of its faces together."]}}